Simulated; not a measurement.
{"formula": "Ca2AlVO6", "space_group": "C2/m", "property": "electric field gradients and quadrupole couplings", "method": {"name": "r²SCAN", "program": "dft", "known_error": "In our tests on 74 crystals, 83 quadrupole couplings of various elements lay typically 10% from the measured ones, and within 25% four times in five, though small ones can be far off."}, "notes": ["The gradients are for atoms at rest. Vzz is the tensor's principal value of largest size. A coupling is the size of eQVzz/h, for the isotope's tabulated quadrupole moment Q (Stone, IAEA, INDC(NDS)-0833, 2021). A site's number counts its element's sites in the structure's order.", "The remaining notes are on the crystal's structure and ground state.", "The gap in r²SCAN is typically 20 to 30% too narrow, by our tests."], "structure": {"cell": {"a": 9.081, "b": 5.256, "c": 5.283, "beta": 125.52}, "sites": [["Ca", "4i", 0.2503, 0, 0.7447], ["Al", "2a", 0, 0, 0], ["V", "2d", 0, 0.5, 0.5], ["O", "4i", 0.2517, 0, 0.1882], ["O", "8j", 0.0335, 0.2509, 0.2851]], "relaxed_in": "r²SCAN", "starting_structure": "a calculated one from the Alexandria database"}, "values": {"sites": {"Ca": {"Vzz_1e21_V_per_m2": -1.67, "asymmetry": 0.43, "isotope": "43Ca", "quadrupole_coupling_size_MHz": 1.65, "highest_NQR_line_MHz": 0.347}, "Al": {"Vzz_1e21_V_per_m2": 0.131, "asymmetry": 0.27, "Vzz_axis": "along b", "isotope": "27Al", "quadrupole_coupling_size_MHz": 0.465, "highest_NQR_line_MHz": 0.137}, "V": {"Vzz_1e21_V_per_m2": 0.55, "asymmetry": 0.73, "isotope": "51V", "quadrupole_coupling_size_MHz": 0.689, "highest_NQR_line_MHz": 0.139}, "O1": {"Vzz_1e21_V_per_m2": 3.49, "asymmetry": 0.4, "isotope": "17O", "quadrupole_coupling_size_MHz": 2.16, "highest_NQR_line_MHz": 0.629}, "O2": {"Vzz_1e21_V_per_m2": 3.55, "asymmetry": 0.06, "isotope": "17O", "quadrupole_coupling_size_MHz": 2.19, "highest_NQR_line_MHz": 0.658}}}, "ground_state": {"method": "r²SCAN", "program": "dft", "energy_above_hull_meV_per_atom": 49, "magnetic_order": "none"}, "notes_on_the_results": {"notes": ["By Löwdin's projections, Al's p orbital along the axis of Vzz holds 0.46 electrons, and the two across it 0.46 each on average. These counts move charge from anions to cations, so they compare only between sites with like neighbours, and to about 0.03 electron. In our tests an imbalance of under 0.2 electron followed the gradient poorly."]}, "run_times": {"this_property": ["r²SCAN single point with electric field gradients (10 atoms, 7×7×7 k-mesh): 13 s on 4 vCPUs (AMD EPYC).", "r²SCAN single point (10 atoms, 7×7×7 k-mesh): 18 s on 4 vCPUs (AMD EPYC).", "Together these used 2.1 vCPU-minutes."]}}